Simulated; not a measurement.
{"formula": "Sr4GeS5", "space_group": "I4", "property": "electronic permittivity and Born charges", "method": {"name": "HSE06 perturbation theory, with the ions held, on the structure from r²SCAN+rVV10", "program": "dft", "known_error": "In our tests of HSE06 on 19 crystals without moments, the electronic permittivity was typically 2% from the measured one, and at worst 35% too low."}, "notes": ["The indices and the reflectance, at normal incidence, hold well below the gap and above the vibrations, and the polarisability is by Clausius and Mossotti's relation. A single permittivity is a mean over directions, and the single index and the reflectance follow from the mean electronic permittivity. The principal indices are listed lowest first, and the birefringence is their spread.", "Tensors have x along a and y in the plane of a and b, and a Born tensor is that of the atom at its site's listed position, with a row for each direction of the field. An element's sites are numbered in the structure's order.", "The remaining notes are on the crystal's structure and ground state.", "The gap in r²SCAN+rVV10 is typically 20 to 30% too narrow, by our tests."], "caution": "Some of these results are doubtful; see the notes after them.", "values": {"electronic_permittivity": 5.04, "refractive_index": 2.25, "principal_refractive_indices": [2.187, 2.274, 2.274], "birefringence": 0.088, "reflectance_below_the_gap": 0.147, "electronic_polarisability_Å3_per_formula_unit": 36.0, "electronic_permittivity_tensor": [[5.17, 0, 0], [0, 5.17, 0], [0, 0, 4.78]], "born_charges_e": [{"site": "Sr", "mean": 2.39, "tensor": [[2.58, 0.07, -0.03], [0.06, 2.17, -0.06], [-0.09, -0.3, 2.42]]}, {"site": "Ge", "mean": 3.04, "tensor": [[3.44, -0.03, 0], [0.03, 3.44, 0], [0, 0, 2.22]]}, {"site": "S1", "mean": -2.26, "tensor": [[-1.86, 0.06, 0], [-0.06, -1.86, 0], [0, 0, -3.07]]}, {"site": "S2", "mean": -2.58, "tensor": [[-2.43, -0.28, -0.03], [-0.25, -3.11, -0.06], [-0.08, -0.23, -2.21]]}]}, "structure": {"cell": {"a": 9.37, "c": 5.976}, "sites": [["Sr", "8c", 0.1006, 0.2996, 0], ["Ge", "2a", 0, 0, 0.4682], ["S", "2a", 0, 0, 0.0734], ["S", "8c", 0.0974, 0.2937, 0.4987]], "relaxed_in": "r²SCAN+rVV10", "starting_structure": "a calculated one from the Alexandria database"}, "ground_state": {"method": "r²SCAN+rVV10", "program": "dft", "energy_above_hull_meV_per_atom": 69, "magnetic_order": "none"}, "notes_on_the_results": {"notes": ["Those differ slightly, which adds to the error of any difference between the runs, and can by itself fail a check.", "The field's k-mesh was a little too coarse. So HSE06's response is corrected by two thirds of the change that r²SCAN shows from that mesh to a converged one, since HSE06's electronic permittivity changed by about that share in our tests. Uncorrected, the mean electronic permittivity is 4.99.", "The structure's stability wasn't tested in HSE06. In r²SCAN+rVV10 a vibration at Γ is imaginary, at 36i cm⁻¹."]}, "run_times": {"this_property": ["HSE06 single point (10 atoms, 3×3×3 k-mesh): 14 s on 16 vCPUs (AMD EPYC).", "HSE06 DFPT permittivity and Born charges with their ground state (10 atoms, 3×3×3 k-mesh): 12 min on 16 vCPUs (Intel Xeon).", "r²SCAN DFPT permittivity and Born charges with their ground state (10 atoms, 3×3×3 k-mesh): 1.7 min on 4 vCPUs (Intel Xeon).", "r²SCAN DFPT permittivity and Born charges with their ground state (10 atoms, 81 k-points, further k-points of its own for the field's response): 35 s on 16 vCPUs (AMD EPYC).", "Together these used 3.5 vCPU-hours."]}}